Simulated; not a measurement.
{"formula": "KNaPtP2", "space_group": "Cmcm", "property": "refractive index and optical absorption", "method": {"name": "r²SCAN by independent particles, moved to HSE06's gap, without excitons, local fields, phonons or spin–orbit coupling", "program": "dft", "known_error": "In our tests on 54 crystals with direct gaps over 1.2 eV, it missed the refractive index measured below the gap by 3% on average, while Abbe numbers were about a quarter too high, and absorption near the edge was often only half the measured."}, "notes": ["If p, d or f levels of Pt form a band edge, spin–orbit coupling mixes them, which can shrink the spread between polarisations.", "The onsets share the error of HSE06's gap. In our tests on nine compounds of Pd, Pt or Ir without moments, none an oxide, fluoride or chloride, HSE06 missed the measured gap by 0.3 eV on average, either way."], "caution": "The crystal's structure or ground state is in some doubt; see the notes after the results.", "structure": {"cell": {"a": 6.27, "b": 12.227, "c": 5.991}, "sites": [["K", "4c", 0, 0.4039, 0.25], ["Na", "4c", 0, 0.7918, 0.25], ["Pt", "4a", 0, 0, 0], ["P", "8g", 0.174, 0.1248, 0.25]], "relaxed_in": "r²SCAN", "starting_structure": "a calculated one, made by putting other elements into a structure from the Materials Project or the Crystallography Open Database and relaxing it with the learned potential PET-OMat"}, "values": {"refractive_index_at_long_wavelengths": 3.18, "electronic_permittivity": 10.1, "refractive_index_at_589_nm": 3.76, "refractive_index_at_589_nm_by_polarisation": {"along a": 3.27, "along b": 4.47, "along c": 3.6}, "birefringence_at_long_wavelengths": 1.236, "birefringence_at_589_nm": 1.207, "abbe_number": null, "onset_of_direct_absorption_at_1_per_μm_eV": 1.08, "onset_above_band_gap_eV": 0.29, "onset_of_direct_absorption_at_10_per_μm_eV": 1.36, "direct_absorption_at_589_nm_per_μm": 16, "efficiency_of_an_ideal_solar_cell_0.5_μm_thick_by_direct_absorption_percent": 20.6}, "ground_state": {"method": "r²SCAN", "program": "dft", "energy_above_hull_meV_per_atom": 44, "magnetic_order": "none"}, "notes_on_the_results": {"notes": ["Every transition is moved up by 0.40 eV, which makes the least direct gap 1.08 eV, as in HSE06. The band gap in HSE06 is 0.79 eV, and without phonons nothing is absorbed between the two.", "The transition across r²SCAN's least direct gap, at Γ, is allowed: its Kane energy 2|p|²/m is 3.08 eV, as a mean over polarisations (0.00 along a, 0.00 along b and 9.2 along c).", "Some polarisation reaches 1 per μm at 1.08 eV, and at 1.99 eV all of them do, a spread of 0.91 eV. By axis, it is first reached at 1.99 eV along a, 1.91 eV along b and 1.08 eV along c.", "Up to 8 eV, the mean ε₂, smoothed by 0.1 eV, has peaks of 6.4 at 1.8 eV, 12 at 2.3 eV and 5.4 at 7.1 eV.", "Light of 589 nm lies above the direct gap, so the index there is the real part of a complex one, which we haven't tested and which can change fast with the wavelength. The mean index doesn't rise from 656 nm to 486, where it is 3.12 and 3.04, so it has no Abbe number.", "Sunlight (AM1.5G) offers 55.2 mA/cm² above the band gap of 0.79 eV, of which a film 500 nm thick on a mirror, with no reflection at its front, absorbs 44.6 by direct transitions. With only the radiative loss of a perfect absorber with that gap, a film's efficiency would be 20.6%.", "Spin–orbit coupling, which is left out, narrows the band gap by 0.05 eV, but hardly changes the least direct one.", "The remaining notes are on the crystal's structure and ground state.", "In r²SCAN, a gap as narrow as this crystal's is often half the real one, or less."]}, "run_times": {"this_property": ["HSE06 single point with band energies (10 atoms, 90 k-points, bands at 5 k-points): 14 s on 16 vCPUs (AMD EPYC).", "r²SCAN single point with independent-particle optics (10 atoms, 128 k-points, 64-point k-mesh for the optics, 100 bands, k·p interpolation between the k-points): 41 s on 4 vCPUs (AMD EPYC).", "r²SCAN single point with independent-particle optics (10 atoms, 128 k-points, 1 k-point for the optics, 26 empty bands): 13 s on 4 vCPUs (AMD EPYC).", "Together these used 7.3 vCPU-minutes."]}}